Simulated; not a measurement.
{"formula": "C17H18N2O2", "space_group": "P-1", "property": "Bader charges", "method": {"name": "r²SCAN+rVV10, with Bader's analysis of the density", "program": "our DFT code", "known_error": "In our tests on over 100 crystals, our DFT code's and VASP's mean charges of an element differed by 0.01 e in the median, and by about 0.3 e at most, in perchlorates, where our DFT code's match a calculation with all the electrons."}, "notes": ["Sites are numbered by element in the order of the structure's list, and are given only where an element's atoms differ by 0.05 e or more.", "A Bader charge is not an oxidation state: in a salt it's usually smaller, and in an alloy it also counts how the atoms share the space.", "Our own script averages the atoms' charges, and gives any maximum of the density on a bond between two like atoms of a non-metal or metalloid to those atoms.", "The remaining notes are on the crystal's structure and ground state.", "In a crystal of molecules, the gap in r²SCAN+rVV10 was typically 35 to 45% narrower than by G₀W₀ in our tests."], "caution": "The crystal's structure or ground state is in some doubt; see the notes after the results.", "values": {"mean_charges_e": {"C": 0.16, "H": 0.07, "O": -1.2, "N": -0.86}, "charges_of_unlike_sites_e": {"C1": 0.53, "C2": -0.03, "C3": -0.01, "C4": 1.51, "C5": 0.0, "C6": -0.02, "C7": 0.46, "C8": -0.04, "C9": -0.05, "C10": -0.06, "C11": -0.02, "C12": 0.01, "C13": -0.03, "C14": -0.05, "C15": -0.02, "C16": -0.06, "C17": 0.66, "H1": 0.05, "H2": 0.05, "H3": 0.03, "H4": 0.04, "H5": 0.51, "H6": 0.03, "H7": 0.04, "H8": 0.0, "H9": 0.05, "H10": 0.04, "H11": 0.07, "H12": 0.05, "H13": 0.07, "H14": 0.07, "H15": 0.09, "H16": 0.05, "H17": 0.07, "H18": 0.04, "O1": -1.25, "O2": -1.16, "N1": -0.91, "N2": -0.8}, "mean_basin_volumes_Å3": {"C": 9.9, "H": 6.5, "O": 15.8, "N": 12.8}}, "structure": {"cell": {"a": 6.277, "b": 9.825, "c": 12.205, "alpha": 111.12, "beta": 95.42, "gamma": 97.92}, "sites": [["C", "2i", -0.0182, 0.0054, 0.3323], ["C", "2i", 0.0584, 0.8737, 0.2778], ["C", "2i", 0.0833, 0.1372, 0.3254], ["C", "2i", 0.127, 0.2089, 0.0084], ["C", "2i", 0.2368, 0.3616, 0.019], ["C", "2i", 0.2358, 0.8755, 0.2189], ["C", "2i", 0.3021, 0.1214, 0.6074], ["C", "2i", 0.2608, 0.1376, 0.2664], ["C", "2i", 0.2708, 0.5147, 0.2366], ["C", "2i", 0.3144, 0.5373, 0.7189], ["C", "2i", 0.2667, 0.6549, 0.4539], ["C", "2i", 0.3413, 0.0071, 0.2126], ["C", "2i", 0.3682, 0.4346, 0.142], ["C", "2i", 0.4149, 0.459, 0.6249], ["C", "2i", 0.3765, 0.5692, 0.354], ["C", "2i", 0.4209, 0.5901, 0.8354], ["C", "2i", 0.4729, 0.9891, 0.8489], ["H", "2i", -0.0218, 0.77, 0.2799], ["H", "2i", 0.0183, 0.2374, 0.3654], ["H", "2i", 0.1071, 0.4217, 0.0092], ["H", "2i", 0.1531, 0.5602, 0.7016], ["H", "2i", 0.1514, -0.0117, 0.9504], ["H", "2i", 0.107, 0.5334, 0.218], ["H", "2i", 0.1956, 0.1722, 0.5641], ["H", "2i", 0.1318, 0.5823, 0.4677], ["H", "2i", 0.1979, 0.7418, 0.4353], ["H", "2i", 0.331, 0.418, 0.5341], ["H", "2i", 0.2937, 0.7733, 0.1756], ["H", "2i", 0.3675, 0.1984, 0.6983], ["H", "2i", 0.3387, 0.3538, 0.9504], ["H", "2i", 0.3377, 0.2402, 0.2608], ["H", "2i", 0.3432, 0.6541, 0.9078], ["H", "2i", 0.4353, 0.0937, 0.5575], ["H", "2i", 0.3979, 0.8818, 0.8492], ["H", "2i", 0.379, 0.7073, 0.5375], ["O", "2i", 0.0381, 0.8073, 0.9463], ["O", "2i", 0.1886, 0.9854, 0.6071], ["N", "2i", 0.2221, 0.0923, 0.9545], ["N", "2i", 0.399, 0.108, 0.9007]], "relaxed_in": "r²SCAN+rVV10", "starting_structure": "a measured one from the Crystallography Open Database"}, "ground_state": {"method": "r²SCAN+rVV10", "program": "our DFT code", "energy_above_hull_meV_per_atom": 191, "magnetic_order": "none"}, "notes_on_the_results": {"notes": ["The remaining notes are on the crystal's structure and ground state.", "The crystal's relaxation moved far from the starting structure.", "Its volume ends 7% smaller than in the measured structure from which it began. The calculation leaves out thermal and zero-point expansion."]}, "run_times": {"this_property": ["Our DFT code, r²SCAN+rVV10 single point with Bader charges (78 atoms, 72 k-points): 34 s on 16 vCPUs (Intel Xeon)."]}}